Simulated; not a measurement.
{"formula": "RbLiN2H4S2O6", "space_group": "P-1", "property": "electric field gradients and quadrupole couplings", "method": {"name": "r²SCAN", "program": "dft", "known_error": "In our tests on 74 crystals, 83 quadrupole couplings of various elements lay typically 10% from the measured ones, and within 25% four times in five, though small ones can be far off."}, "notes": ["The gradients are for atoms at rest. Vzz is the tensor's principal value of largest size. A coupling is the size of eQVzz/h, for the isotope's tabulated quadrupole moment Q (Stone, IAEA, INDC(NDS)-0833, 2021). A site's number counts its element's sites in the structure's order.", "Our tests had no ²H, and no ¹⁴N in a molecule. Where water or a CH₃, NH₃ or NH₄ group turns, a measured coupling is an average, and can be far smaller.", "The remaining notes are on the crystal's structure and ground state.", "The gap in r²SCAN is typically 20 to 30% too narrow, by our tests."], "structure": {"cell": {"a": 7.811, "b": 9.785, "c": 10.816, "alpha": 108.94, "beta": 92.8, "gamma": 98.53}, "sites": [["Rb", "2i", 0.2204, 0.4049, 0.3417], ["Rb", "2i", 0.236, 0.396, 0.8562], ["Li", "2i", 0.1072, 0.7738, 0.9492], ["Li", "2i", 0.1196, 0.7896, 0.4579], ["N", "2i", 0.1607, 0.0686, 0.8427], ["N", "2i", 0.3829, 0.8397, 0.2226], ["N", "2i", 0.3936, 0.8287, 0.733], ["N", "2i", 0.4415, 0.2148, 0.5394], ["H", "2i", 0.0308, 0.0272, 0.827], ["H", "2i", 0.2274, -0.005, 0.7833], ["H", "2i", 0.3095, 0.921, 0.2505], ["H", "2i", 0.4519, 0.851, 0.1473], ["H", "2i", 0.4375, 0.324, 0.5752], ["H", "2i", 0.4683, 0.8439, 0.662], ["H", "2i", 0.4676, 0.8391, 0.8174], ["H", "2i", 0.5026, 0.817, 0.389], ["S", "2i", 0.2347, 0.1067, 0.998], ["S", "2i", 0.2405, 0.1214, 0.4921], ["S", "2i", 0.2581, 0.6768, 0.1735], ["S", "2i", 0.2705, 0.6651, 0.6754], ["O", "2i", 0.1242, 0.2123, 0.5697], ["O", "2i", 0.1371, 0.2182, 0.0717], ["O", "2i", 0.1359, 0.6605, 0.0599], ["O", "2i", 0.1636, 0.6722, 0.286], ["O", "2i", 0.1599, 0.6682, 0.5635], ["O", "2i", 0.17, 0.6543, 0.7837], ["O", "2i", 0.2089, 0.1009, 0.3522], ["O", "2i", 0.2041, 0.9754, 0.0365], ["O", "2i", 0.245, 0.9853, 0.5186], ["O", "2i", 0.3768, 0.5721, 0.1414], ["O", "2i", 0.3772, 0.5503, 0.6359], ["O", "2i", 0.4195, 0.164, 0.0058]], "relaxed_in": "r²SCAN", "starting_structure": "a measured one from the Crystallography Open Database"}, "values": {"sites": {"Rb1": {"Vzz_1e21_V_per_m2": -2.66, "asymmetry": 0.71, "isotope": "87Rb", "quadrupole_coupling_size_MHz": 8.59, "highest_NQR_line_MHz": 4.65}, "Rb2": {"Vzz_1e21_V_per_m2": -1.48, "asymmetry": 0.53, "isotope": "87Rb", "quadrupole_coupling_size_MHz": 4.77, "highest_NQR_line_MHz": 2.49}, "Li1": {"Vzz_1e21_V_per_m2": -0.058, "asymmetry": 0.28, "isotope": "7Li", "quadrupole_coupling_size_MHz": 0.057, "highest_NQR_line_MHz": 0.029}, "Li2": {"Vzz_1e21_V_per_m2": 0.033, "asymmetry": 0.64, "isotope": "7Li", "quadrupole_coupling_size_MHz": 0.032, "highest_NQR_line_MHz": 0.017}, "N1": {"Vzz_1e21_V_per_m2": -8.98, "asymmetry": 0.4, "Vzz_axis": "at 67° to the line to its nearest atom, an H", "isotope": "14N", "quadrupole_coupling_size_MHz": 4.44, "highest_NQR_line_MHz": 3.77}, "N2": {"Vzz_1e21_V_per_m2": -8.47, "asymmetry": 0.45, "Vzz_axis": "at 67° to the line to its nearest atom, an H", "isotope": "14N", "quadrupole_coupling_size_MHz": 4.19, "highest_NQR_line_MHz": 3.61}, "N3": {"Vzz_1e21_V_per_m2": -8.81, "asymmetry": 0.42, "Vzz_axis": "at 68° to the line to its nearest atom, an H", "isotope": "14N", "quadrupole_coupling_size_MHz": 4.36, "highest_NQR_line_MHz": 3.72}, "N4": {"Vzz_1e21_V_per_m2": -8.96, "asymmetry": 0.41, "Vzz_axis": "at 69° to the line to its nearest atom, an H", "isotope": "14N", "quadrupole_coupling_size_MHz": 4.43, "highest_NQR_line_MHz": 3.77}, "H1": {"Vzz_1e21_V_per_m2": 3.42, "asymmetry": 0.13, "isotope": "2H", "quadrupole_coupling_size_MHz": 0.236, "highest_NQR_line_MHz": 0.185}, "H2": {"Vzz_1e21_V_per_m2": 3.2, "asymmetry": 0.16, "isotope": "2H", "quadrupole_coupling_size_MHz": 0.221, "highest_NQR_line_MHz": 0.175}, "H3": {"Vzz_1e21_V_per_m2": 3.17, "asymmetry": 0.16, "isotope": "2H", "quadrupole_coupling_size_MHz": 0.219, "highest_NQR_line_MHz": 0.173}, "H4": {"Vzz_1e21_V_per_m2": 3.11, "asymmetry": 0.15, "isotope": "2H", "quadrupole_coupling_size_MHz": 0.215, "highest_NQR_line_MHz": 0.17}, "H5": {"Vzz_1e21_V_per_m2": 3.46, "asymmetry": 0.15, "isotope": "2H", "quadrupole_coupling_size_MHz": 0.239, "highest_NQR_line_MHz": 0.188}, "H6": {"Vzz_1e21_V_per_m2": 3.26, "asymmetry": 0.15, "isotope": "2H", "quadrupole_coupling_size_MHz": 0.225, "highest_NQR_line_MHz": 0.177}, "H7": {"Vzz_1e21_V_per_m2": 3.19, "asymmetry": 0.15, "isotope": "2H", "quadrupole_coupling_size_MHz": 0.221, "highest_NQR_line_MHz": 0.174}, "H8": {"Vzz_1e21_V_per_m2": 3.08, "asymmetry": 0.17, "isotope": "2H", "quadrupole_coupling_size_MHz": 0.213, "highest_NQR_line_MHz": 0.169}, "S1": {"Vzz_1e21_V_per_m2": 2.43, "asymmetry": 0.48, "isotope": "33S", "quadrupole_coupling_size_MHz": 4.08, "highest_NQR_line_MHz": 2.12}, "S2": {"Vzz_1e21_V_per_m2": 2.51, "asymmetry": 0.17, "isotope": "33S", "quadrupole_coupling_size_MHz": 4.21, "highest_NQR_line_MHz": 2.11}, "S3": {"Vzz_1e21_V_per_m2": 2.32, "asymmetry": 0.65, "isotope": "33S", "quadrupole_coupling_size_MHz": 3.89, "highest_NQR_line_MHz": 2.08}, "S4": {"Vzz_1e21_V_per_m2": 1.9, "asymmetry": 0.37, "isotope": "33S", "quadrupole_coupling_size_MHz": 3.2, "highest_NQR_line_MHz": 1.64}, "O1": {"Vzz_1e21_V_per_m2": 12.9, "asymmetry": 0.1, "isotope": "17O", "quadrupole_coupling_size_MHz": 7.98, "highest_NQR_line_MHz": 2.39}, "O2": {"Vzz_1e21_V_per_m2": 13.2, "asymmetry": 0.16, "isotope": "17O", "quadrupole_coupling_size_MHz": 8.16, "highest_NQR_line_MHz": 2.43}, "O3": {"Vzz_1e21_V_per_m2": 13.0, "asymmetry": 0.09, "isotope": "17O", "quadrupole_coupling_size_MHz": 8.03, "highest_NQR_line_MHz": 2.4}, "O4": {"Vzz_1e21_V_per_m2": 12.9, "asymmetry": 0.16, "isotope": "17O", "quadrupole_coupling_size_MHz": 7.98, "highest_NQR_line_MHz": 2.38}, "O5": {"Vzz_1e21_V_per_m2": 13.0, "asymmetry": 0.16, "isotope": "17O", "quadrupole_coupling_size_MHz": 8.07, "highest_NQR_line_MHz": 2.41}, "O6": {"Vzz_1e21_V_per_m2": 13.0, "asymmetry": 0.14, "isotope": "17O", "quadrupole_coupling_size_MHz": 8.06, "highest_NQR_line_MHz": 2.41}, "O7": {"Vzz_1e21_V_per_m2": 12.7, "asymmetry": 0.11, "isotope": "17O", "quadrupole_coupling_size_MHz": 7.87, "highest_NQR_line_MHz": 2.35}, "O8": {"Vzz_1e21_V_per_m2": 13.0, "asymmetry": 0.11, "isotope": "17O", "quadrupole_coupling_size_MHz": 8.07, "highest_NQR_line_MHz": 2.42}, "O9": {"Vzz_1e21_V_per_m2": 13.0, "asymmetry": 0.12, "isotope": "17O", "quadrupole_coupling_size_MHz": 8.02, "highest_NQR_line_MHz": 2.4}, "O10": {"Vzz_1e21_V_per_m2": 12.5, "asymmetry": 0.13, "isotope": "17O", "quadrupole_coupling_size_MHz": 7.75, "highest_NQR_line_MHz": 2.32}, "O11": {"Vzz_1e21_V_per_m2": 13.0, "asymmetry": 0.07, "isotope": "17O", "quadrupole_coupling_size_MHz": 8.04, "highest_NQR_line_MHz": 2.41}, "O12": {"Vzz_1e21_V_per_m2": 12.7, "asymmetry": 0.25, "isotope": "17O", "quadrupole_coupling_size_MHz": 7.86, "highest_NQR_line_MHz": 2.33}}}, "ground_state": {"method": "r²SCAN", "program": "dft", "energy_above_hull_meV_per_atom": 74, "magnetic_order": "none"}, "notes_on_the_results": {"notes": ["By Löwdin's projections, N1's p orbital along the axis of Vzz holds 1.78 electrons, and the two across it 1.29 each on average; N3's p orbital along the axis of Vzz holds 1.76 electrons, and the two across it 1.30 each on average; N4's p orbital along the axis of Vzz holds 1.77 electrons, and the two across it 1.30 each on average. These counts move charge from anions to cations, so they compare only between sites with like neighbours, and to about 0.03 electron. In our tests such counts followed large changes of a gradient, but not always those of about 10%."]}, "run_times": {"this_property": ["r²SCAN single point with electric field gradients (64 atoms, 60 k-points): 29 s on 16 vCPUs (AMD EPYC).", "r²SCAN single point (64 atoms, 60 k-points): 51 s on 16 vCPUs (AMD EPYC).", "Together these used 21 vCPU-minutes."]}}